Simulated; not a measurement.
{"formula": "HfTiIn2", "space_group": "P4/mmm", "property": "orbital make-up of the electronic states", "method": {"name": "r²SCAN, with Löwdin's projections of the states", "program": "our DFT code", "known_error": "In our tests on 61 crystals, our DFT code and VASP agreed within 0.05 eV on a centre and 1 point on a share nine times in ten, but another choice of orbitals often changes a share by 10 to 60% of itself, and typically moves a centre by 0.1 eV, or by 0.3 for an early metal's d and 0.7 for a metal's p."}, "notes": ["Our DFT code projects the states on free atoms' orbitals, made orthogonal by Löwdin's method, and our own script averages over energy, so counts and shares are approximate.", "A shell's centre is the mean energy of the middle 80% of its filled states, over all its element's atoms, and its marks are the means around their 10% and 90% points. Its count includes its share of the bonds, so a formally empty shell has one too.", "Energies are from the Fermi level, and states are counted down to −17 eV. A shell may have gaps between its marks, so its centre is a mean and needn't be a level. Weight in a distant band can pull a mark far out, and the centre too.", "Densities of states are of both spins, and are converged to about 5%, except beside narrow peaks and in dips. Those at the Fermi level are averaged over about 0.1 eV, so beside a steep edge they take in its tail.", "The rest of the states lies in shells that aren't named, such as most elements' outer s, or in no orbital, as between the atoms. Most metals' empty p shells aren't projected on, so their neighbours' counts and shares take in part of that weight.", "These states are calculated without spin–orbit coupling, which would split Hf 5d and In 5p."], "caution": "The crystal's structure or ground state is in some doubt; see the notes after the results.", "structure": {"cell": {"a": 4.306, "c": 4.377}, "sites": [["Hf", "1a", 0, 0, 0], ["Ti", "1c", 0.5, 0.5, 0], ["In", "2e", 0, 0.5, 0.5]], "relaxed_in": "r²SCAN", "starting_structure": "a calculated one from the Alexandria database"}, "values": {"filled_shells": {"Hf 5d": {"electrons_per_atom": 3.2, "centre_eV": -1.96, "lower_mark_eV": -5.5, "upper_mark_eV": -0.4}, "Ti 3d": {"electrons_per_atom": 2.9, "centre_eV": -1.4, "lower_mark_eV": -3.8, "upper_mark_eV": -0.3}, "In 5s": {"electrons_per_atom": 1.0, "centre_eV": -6.44, "lower_mark_eV": -9.0, "upper_mark_eV": -3.1}, "In 5p": {"electrons_per_atom": 2.4, "centre_eV": -3.25, "lower_mark_eV": -7.2, "upper_mark_eV": -1.1}}, "states_at_the_fermi_level_per_eV_per_atom": 0.6, "mean_states_per_eV_per_atom_in_ranges_from_the_fermi_level": {"−1.5 to 0 eV": 0.68, "−0.3 to 0 eV": 0.5, "0 to 0.3 eV": 0.6, "0 to 1.5 eV": 0.74}, "shares_at_the_fermi_level_percent": {"Ti 3d": 44, "Hf 5d": 35, "In 5p": 13, "In 5s": 1, "the rest": 7}, "states_at_the_fermi_level_per_eV_per_atom_of_its_element": {"Hf 5d": 0.84, "Ti 3d": 1.07, "In 5s": 0.011, "In 5p": 0.15}}, "ground_state": {"method": "r²SCAN", "program": "our DFT code", "energy_above_hull_meV_per_atom": 0, "magnetic_order": "antiferromagnetic"}, "notes_on_the_results": {"notes": ["Within 1.5 eV of the Fermi level the density of states, per eV and atom and averaged over about 0.1 eV, is highest (0.98) at the upper end of that range. Within 1.5 eV of the Fermi level it is lowest (0.42) at −0.25 eV.", "The remaining notes are on the crystal's structure and ground state.", "Only some starts reach its moments, and DFT often gives such a metal moments that the real one lacks, so this one's may not be real.", "In its magnetic order, a distortion strains the crystal by up to 0.2%, which is averaged out in the structure that is given."]}, "run_times": {"this_property": ["Our DFT code, r²SCAN single point with density of states (8 atoms, 288 k-points, 1,815-point k-mesh for the density of states, spin-polarised): 59 s on 16 vCPUs (AMD EPYC)."]}}